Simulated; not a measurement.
{"formula": "CuIn2AsS2", "space_group": "I-4m2", "property": "quasiparticle band gap", "method": {"name": "G₀W₀ from HSE06 with the DFT code's correction for the incomplete basis, without phonons or spin–orbit coupling", "program": "The DFT code, with the basis correction from", "known_error": "In our tests on 40 compounds of Cu, G₀W₀ from HSE06 with the basis correction and the self-energy's diagonal alone missed 27 measured band gaps by 0.2 eV on average (by 5% in the median) and by 0.9 at worst, and was too wide in 20 and too narrow in 7. It lay from 0.15 eV above to 0.96 eV above the 13 measured optical gaps, which excitons can lower, and differed from them by 14% in the median. Spin–orbit coupling was included in 1 of those tests."}, "notes": ["Spin–orbit coupling on In can narrow the gap by tenths of an eV or more where its p or d states form a band edge, above all a degenerate one.", "The remaining notes are on the crystal's structure and ground state.", "r²SCAN puts Cu's and Ag's filled d levels too high, so such a compound's gap is typically 0.6 to 1.1 eV too narrow, and can close."], "values": {"band_gap_eV": 0.77, "gap_type": "direct", "valence_top_at": "Γ", "conduction_bottom_at": "Γ", "least_direct_gap_eV": 0.77, "numerical_error_eV": 0.25, "quasiparticle_weight_at_valence_top": 0.73, "quasiparticle_weight_at_conduction_bottom": 0.79, "gap_between_the_same_states_in_HSE06_eV": 0.64, "gap_between_the_same_states_with_bare_exchange_eV": 7.4, "band_gap_with_spin_orbit_eV": null}, "structure": {"cell": {"a": 4.098, "c": 16.815}, "sites": [["Cu", "2a", 0, 0, 0], ["In", "4e", 0, 0, 0.345], ["As", "2c", 0, 0.5, 0.25], ["S", "4f", 0, 0.5, 0.5676]], "relaxed_in": "r²SCAN", "starting_structure": "a calculated one, made by putting other elements into a structure from the Materials Project or the Crystallography Open Database and relaxing it with the learned potential PET-OMat"}, "ground_state": {"method": "r²SCAN", "program": "dft", "energy_above_hull_meV_per_atom": 34, "band_gap_eV": 0.0, "magnetic_order": "none"}, "notes_on_the_results": {"notes": ["On 144 k-points, with the screening and the empty bands cut off at 100 eV, G₀W₀'s gap is an unconverged 0.35 eV between the final edge states. Extrapolating the mesh, from 72 and 144 points, changes that by +0.02 eV. The DFT code's own correction for the incomplete basis, taken from two further runs on that finer mesh, one without it and one with it and with the program's own choice of bands and screening cutoff, changes it by +0.39 eV. The numerical error is about ±0.25 eV, mostly from the basis. The basis's share of that error isn't measured for this crystal, but is taken as 40% of the correction, and at least 0.25 eV.", "The compact d levels of Cu converge very slowly with the basis in GW, so where they form a band edge, the gap rests on the DFT code's correction for that basis, and may be off by a few tenths of an eV.", "The gap with spin–orbit coupling isn't given. The coupling's effect is taken from r²SCAN's band edges, and without a hybrid the crystal has hardly any gap.", "As is usual, this G₀W₀ takes only the self-energy's diagonal, and linearises the quasiparticle equation. The weights Z are from the runs without the basis correction.", "The DFT code gives the quasiparticle levels and their correction for the basis, and our own scripts extrapolate them in k-points and interpolate them onto a denser mesh of k-points."]}, "run_times": {"this_property": ["G₀W₀@HSE06 quasiparticle energies with their ground state, 2 runs (6 atoms, 357 bands, 100 eV screening cutoff): 19 s (72 k-points) and 40 s (144 k-points) on 16 vCPUs (AMD EPYC).", "r²SCAN single point with band energies (6 atoms, 400 k-points, bands at 21 k-points): 38 s on 4 vCPUs (Intel Xeon).", "G₀W₀@HSE06 quasiparticle energies without the basis correction, with their ground state (6 atoms, 144 k-points, 357 bands, 100 eV screening cutoff): 3.5 min on 4 vCPUs (Intel Xeon).", "G₀W₀@HSE06 quasiparticle energies with the basis correction, with their ground state (6 atoms, 144 k-points, 223 bands, 100 eV screening cutoff): 2.9 min on 4 vCPUs (Intel Xeon).", "Together these used 44 vCPU-minutes."]}}